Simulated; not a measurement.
{"formula": "K3CdF6", "space_group": "P2_1/c", "property": "plasma frequency and Fermi velocity", "method": {"name": "r²SCAN", "program": "The DFT code and BoltzTraP2 26.3.1", "known_error": "In our tests on 28 metals, its plasma frequencies missed the measured ones by 13% in the median and were mostly too high, most of all in the magnets Fe and FeSn, at 1.7 and 2.6 times the measured."}, "notes": ["BoltzTraP2 interpolated the bands from 445 irreducible k-points. The sums over the Fermi surface are at 300 K, without spin–orbit coupling. The plasma frequency is Drude's, unscreened. All electrons are taken to have one mean free path λ, which isn't calculated. Correlations that make electrons heavier are left out.", "These are the figures of the magnetic order that is given, and can change much with that order.", "The remaining notes are on the crystal's structure and ground state.", "Without a U, r²SCAN can turn an insulating oxide or halide with moments into a metal.", "r²SCAN can give a metal moments that are too large, or that the real one lacks, and can choose the wrong order."], "caution": "The crystal's structure or ground state is in some doubt; see the notes after the results.", "structure": {"cell": {"a": 6.208, "b": 6.533, "c": 10.696, "beta": 124.55}, "sites": [["K", "2a", 0, 0, 0], ["K", "4e", 0.2239, 0.0587, 0.7453], ["Cd", "2d", 0.5, 0, 0.5], ["F", "4e", 0.1761, 0.18, 0.4523], ["F", "4e", 0.2518, 0.7315, 0.4271], ["F", "4e", 0.3909, 0.0569, 0.276]], "relaxed_in": "r²SCAN", "starting_structure": "a calculated one from the Alexandria database"}, "values": {"plasma_frequency_eV": 0.63, "rms_fermi_velocity_1e5_m_per_s": 0.47, "resistivity_times_mean_free_path_1e-16_ohm_m2": 61.0, "lowest_plasma_frequency_eV": 0.49, "highest_plasma_frequency_eV": 0.72, "resistivity_times_mean_free_path_along_best_axis_1e-16_ohm_m2": 49.5, "resistivity_times_mean_free_path_along_worst_axis_1e-16_ohm_m2": 88.6, "spin_polarisation_of_current_percent": -100}, "ground_state": {"method": "r²SCAN", "program": "dft", "energy_above_hull_meV_per_atom": 20, "magnetic_order": "ferromagnetic", "kind_of_order_is_decided_in_this_method": false}, "notes_on_the_results": {"notes": ["The plasma frequency is 0.72 eV along b, 0.66 along a and 0.49 normal to the ab plane, with a root mean square of 0.63.", "The resistivity times λ is 49.5 × 10⁻¹⁶ Ω m² along b, 56.5 at 2° from a and 88.6 at 2° from the normal to the ab plane, with a harmonic mean of 61.0.", "The mean plasma frequency is 0.00 eV for the majority spin and 0.63 eV for the minority spin, which add in squares. In these sums the two spins have 0.00 and 1.24 states per eV and atom. With one relaxation time, the current's spin polarisation is 100%, in favour of the minority spin.", "The remaining notes are on the crystal's structure and ground state.", "The magnetic order is undecided, since the lowest states are too close to rank with confidence."]}, "run_times": {"this_property": ["r²SCAN single point with band energies, 5 runs (20 atoms, 240 k-points, spin-polarised): from 55 s to 1.8 min (both of those: bands at 320 k-points) on 16 vCPUs, summing to 7.4 min.", "BoltzTraP2, band interpolation and Boltzmann transport, 3 runs (20 atoms, 4 bands): from 3 s (63 irreducible k-points) to 3 s (445 irreducible k-points) on 4 vCPUs (AMD EPYC), summing to 9 s.", "Together these used 2.0 vCPU-hours."]}}